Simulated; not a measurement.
{"step": "SiBrN(CH3)2* → SiN(CH3)2* + Br*", "face": "hexagonal MoSi₂(10-11)", "about": "Part of a network of reactions for the thermal atomic layer deposition of MoSi2 on itself. The slab was cut from the crystal at rev-vdW-DF2's lattice (a = 4.612, c = 6.600 Å), and is 6.8 Å thick, with its lowest 45% of atoms held and Si outermost. In rev-vdW-DF2 it had the lowest surface energy, by only 0.7%, of 24 endings of 6 low-index faces that aren't polar, each in its smallest cell, at chemical potentials midway between those of the film's equilibria with its two neighbouring solids. In rev-vdW-DF2's tests of this slab with Cl, CO and an adatom, a finer k-mesh than the energies' moved an energy of adsorption by up to 0.02 eV (1.5%), a wider cell (where the site was the same) by 0.02 eV (1.3%), and more held layers by 0.03 eV (2.0%), where the percentages are of those energies' mean size. The solid MoSi2 of a cycle's reactions is the usual form, against which this one's static energy is +0.028 eV an atom in rev-vdW-DF2. The film is taken to be this form of the crystal, though it may grow in another, or be amorphous.", "method": "Plane-wave PAW DFT in our DFT code. rev-vdW-DF2 made the structures and vibrations, from starts that learned potentials proposed, and r²SCAN+rVV10, optB88-vdW and RPBE are single points on those structures. optB88-vdW is close kin to rev-vdW-DF2, so their agreement shows little, and RPBE has no dispersion, so it binds large fragments too weakly. A star marks what is adsorbed. Each fragment is alone in its cell on a clean face, where a film that grows is crowded and rough. Energies are electronic, with no zero-point energy unless they say so. The slab is Mo18Si42, with its lowest 27 atoms held, in a cell of 1.07 nm² by 25 Å, with a dipole correction. Its k-mesh is 2×2 shifted for structures and 3×3 for energies, which are extrapolated from a Gaussian smearing of 0.2 eV. Each energy had a search for lower electronic states. rev-vdW-DF2's also tested for a magnet, and the other methods have spin only where it found one. Wavenumbers are with the slab held still, so by the reduced mass the stretch of a bond to one of its atoms is too low, by up to about half where that atom is much the lighter. Reactants and products are each at their lowest found, and apart, from runs that aren't among those timed here. Atoms count as bonded within 1.22 times the sum of their covalent radii plus 0.1 Å, and hollows of different stacking aren't told apart.", "search": "The learned potential PET-MAD began 18 scans and 40 guesses with the bonds half made, and refined the lowest, which it also tried at 24 other places. Another learned potential climbed from 32 copies of the lowest tops. DFT tried 3 of the lowest paths, and a lower one may exist. Moves between sites and conformers are taken to be faster than the step. One calculator jumped between all these structures, which is the likely cause of any warning on its trajectory's energy.", "known_errors": ["Against 15 barriers of small molecules on Ru, Rh, Ir and NiAl, derived from measurements (three are those of functionals that match molecular beams, one of them RPBE), the mean absolute error was 0.41 eV (46% of the mean size) in rev-vdW-DF2, 0.50 (55%) in r²SCAN+rVV10, 0.35 (39%) in optB88-vdW and 0.16 (18%) in RPBE. On average rev-vdW-DF2 put the 7 from the gas 0.56 eV (77%) too low, the 5 splittings on the surface 0.29 eV (31%) too low and the 3 recombinations 0.28 eV (22%) too high. In rev-vdW-DF2, 29 differences between them of over 0.2 eV (0.87 on average) were 58% off, and 86% had the right sign. So rev-vdW-DF2 missed our pass mark (0.2 eV and 25%, with differences under 50% off and 85% right in sign). RPBE met it. Trends between faces are barely tested. No measured case had a halogen, a precursor or a large ligand, or was on Mo or a silicide.", "A random 162 steps were searched again on PET-MAD alone, about three times as hard and from another seed. In rev-vdW-DF2 its top was over 0.1 eV lower (about 14% of a typical barrier) in 24, and that much higher in 11. Only 10 of the lower ones were converged saddles that lead to the products, and those were at most 0.5 eV lower.", "As a test of the program alone, VASP made r²SCAN+rVV10 single points on the same structures for 1099 steps of smaller fragments without spin. Its barriers differed from our DFT code's by a mean 0.004 eV (0.6% of their mean size), and by at most 0.03."], "outcome": "The top is a saddle that was converged on DFT's forces, with a negative curvature along its mode. DFT relaxations from its two sides gave the structures before and after it. Those could stop at 0.05 eV/Å, so either may be a shelf and no true minimum.", "top_above_the_reactants_eV": {"rev-vdW-DF2": 0.5, "r²SCAN+rVV10": 0.58, "optB88-vdW": 0.49, "RPBE": 0.37, "range": "0.21 eV, 43% of their mean size (0.09 eV without RPBE)"}, "reaction_energy_eV": {"rev-vdW-DF2": -0.31, "r²SCAN+rVV10": -0.44, "optB88-vdW": -0.33, "RPBE": -0.51, "range": "0.20 eV, 50% of their mean size (0.13 eV without RPBE)", "signs": "agree"}, "rates": {"about": "By transition-state theory, at kT/h over the highest in free energy of the top and the two sides, with no tunnelling, diffusion or count of equivalent paths. Where two fragments meet, a constant is per site, and is to be multiplied by both coverages. The adsorbate's atoms vibrate harmonically on a rigid slab, with imaginary modes and those under 50 cm⁻¹ raised to that, which understates the entropy of what is loosely bound.", "°C": [200, 300, 400], "forward": {"rev-vdW-DF2_zero_point_change_to_the_top_eV": -0.03, "rev-vdW-DF2_prefactor_over_the_top_at_300_°C_per_s": "9.0e+12", "log10_rate_constant_per_s": {"rev-vdW-DF2": [8.0, 8.9, 9.5], "r²SCAN+rVV10": [7.0, 8.1, 8.9], "optB88-vdW": [8.0, 8.9, 9.6], "RPBE": [9.3, 10.0, 10.4], "range": [2.3, 1.9, 1.5], "range_without_RPBE": [1.0, 0.8, 0.7]}}, "backward": {"rev-vdW-DF2_zero_point_change_to_the_top_eV": 0.0, "rev-vdW-DF2_prefactor_over_the_top_at_300_°C_per_s": "6.5e+11", "log10_rate_constant_per_s": {"rev-vdW-DF2": [3.3, 4.7, 5.8], "r²SCAN+rVV10": [0.9, 2.8, 4.1], "optB88-vdW": [3.2, 4.7, 5.7], "RPBE": [2.5, 4.1, 5.3], "range": [2.4, 1.9, 1.7], "range_without_RPBE": [2.4, 1.9, 1.7]}}}, "in_rev-vdW-DF2": {"apart": {"SiBrN(CH3)2*": "N to 1 Si; Si to 2 Mo and 3 Si", "Br*": "Br to 1 Mo and 1 Si", "SiN(CH3)2*": "Si to 2 Mo and 3 Si"}, "along_the_path": {"before": {"eV_against_the_top_on_the_structures_mesh": -0.07, "parting_Si10–Br11_Å": 2.33, "bonded": "N to 1 Si; Si to 2 Mo and 2 Si"}, "top": {"eV_against_the_top_on_the_structures_mesh": 0.0, "parting_Si10–Br11_Å": 2.48, "bonded": "Si to 2 Mo and 3 Si; Br to 1 Si"}, "after": {"eV_against_the_top_on_the_structures_mesh": -0.2, "parting_Si10–Br11_Å": 3.35, "bonded": "Si to 2 Mo and 3 Si; Br to 1 Si"}}, "at_the_top": {"bonds_to_the_slab_Å": {"Si10–Mo(s)": [2.53, 2.58], "Si10–Si(s)": [2.59, 2.83, 2.88], "Br11–Si(s)": [2.79]}, "own_bonds_Å": {"C1–N5": 1.47, "N5–C6": 1.47, "N5–Si10": 1.81, "Si10–Br11": 2.48}, "bader_charge_e": -0.25, "bader_charges_e": {"C1": 0.3, "N5": -1.35, "C6": 0.3, "Si10": 0.94, "Br11": -0.56}, "work_function_eV": {"clean": 5.07, "with_it": 4.38}, "d_band_centre_of_the_bonded_atoms_when_clean_eV": -0.19, "largest_move_of_a_slab_atom_Å": 0.2, "wavenumbers_cm-1": "20i 55 79 106 129 149 164 192 222 233 293 334 380 420 582 906 1010 1062 1103 1117 1207 1378 1404 1408 1425 1434 1444 2904 2908 2966 2972 3002 3019", "structure_Å": "C1 0.00 0.00 2.58; H2 -0.58 -0.37 3.45; H3 0.83 0.62 2.95; H4 -0.67 0.61 1.96; N5 0.53 -1.14 1.81; C6 1.33 -1.97 2.72; H7 1.60 -2.93 2.26; H8 0.76 -2.18 3.64; H9 2.26 -1.44 2.98; Si10 -0.57 -1.89 0.58; Br11 -1.58 -3.56 2.11; Mo(s) 0.34 -2.89 -1.55; Mo(s) -1.07 -0.07 -1.18; Si(s) -1.80 -4.21 -0.59; Si(s) 1.39 -0.57 -0.47; Si(s) -3.31 -1.44 0.00"}}, "notes_on_the_results": {"doubts": ["Br* moves an atom of the slab by 0.8 Å, so it doesn't simply lie on the face as that was cut."]}, "run_times": ["a search for a fragment's poses with the learned potential PET-MAD (71 atoms): 514 s on 16 vCPUs (AMD EPYC).", "a search for a step's saddles with the learned potential PET-MAD (71 atoms): 1,633 s on 16 vCPUs (Intel Xeon).", "rev-vdW-DF2 search for a saddle and its ends in our DFT code, with the learned potential PET-MAD choosing the steps (71 atoms): 1,103 s on 16 vCPUs (Intel Xeon).", "rev-vdW-DF2 relaxation of a slab in our DFT code (60 atoms): 35 s on 16 vCPUs (Intel Xeon).", "rev-vdW-DF2 single point on a slab in our DFT code, with a search for lower electronic states, 3 runs (60 to 71 atoms): 21 to 263 s each on 16 vCPUs (AMD EPYC, Intel Xeon).", "r²SCAN+rVV10 single point on a slab in our DFT code, with a search for lower electronic states, 2 runs (60 to 71 atoms): 94 to 355 s each on 16 vCPUs (Intel Xeon).", "optB88-vdW single point on a slab in our DFT code, with a search for lower electronic states, 2 runs (60 to 71 atoms): 29 to 38 s each on 16 vCPUs (AMD EPYC, Intel Xeon).", "RPBE single point on a slab in our DFT code, with a search for lower electronic states, 2 runs (60 to 71 atoms): 33 to 46 s each on 16 vCPUs (Intel Xeon).", "searches for saddles and their ends with a learned potential, and not DFT (71 atoms): 23 s on one shared H100.", "rev-vdW-DF2 force constants of an adsorbate by finite differences in our DFT code, 2 runs (71 atoms): 420 to 1,151 s each on 16 vCPUs (AMD EPYC, Intel Xeon)."]}